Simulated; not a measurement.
{"formula": "LiInSe2", "space_group": "R-3m", "property": "band gap", "method": {"name": "HSE06, without phonons or spin–orbit coupling, but for the values that name the coupling", "program": "dft", "known_error": "In our tests on 150 semiconductors to which it gave 1 to 4 eV, HSE06 missed the measured gap by 0.3 eV on average, and was up to about 1 eV too narrow in ionic ones."}, "notes": ["HSE06's band edges were sought on its k-mesh, at points where the ground state's bands lie at or near their edges, and where its own levels pointed to a narrower gap. So a place that symmetry doesn't fix is usually taken from those bands, and is only rough.", "Coordinates of k are in the reciprocal axes of the conventional cell.", "The remaining notes are on the crystal's structure and ground state.", "A real form can lie above another if it is made at high pressure or temperature. DFT can also misrank two forms, as r²SCAN puts rutile above anatase, and hcp Co above bcc."], "caution": "The crystal's structure or ground state is in some doubt; see the notes after the results.", "structure": {"cell": {"a": 3.927, "c": 19.51}, "sites": [["Li", "3a", 0, 0, 0], ["In", "3b", 0, 0, 0.5], ["Se", "6c", 0, 0, 0.2477]], "relaxed_in": "r²SCAN", "starting_structure": "a calculated one from the Materials Project"}, "values": {"band_gap_eV": 1.61, "gap_type": "indirect", "valence_top_at": "near k = (0, 0.14, 1.25)", "conduction_bottom_at": "zone-boundary point k = (0, 0.5, 1)", "least_direct_gap_eV": 1.87, "least_direct_gap_at": "zone-boundary point k = (0, 0.5, 1)", "band_gap_with_spin_orbit_eV": 1.58}, "measured": ["Measured on LiInSe2 (Pna21): band gap 2.86 eV.", "Measured on LiInSe2 (Pna21): band gap 2.85 eV.", "Measured on LiInSe2 (orthorhombic, Pna21): band gap 2.86 eV (direct).", "Measured on LiInSe2 (Pna21): band gap 2.83 eV (300 K, UV-vis-NIR transmission).", "Measured on LiInSe2 (Pna21): band gap 2.8 eV (295 K, optical absorption)."], "ground_state": {"method": "r²SCAN", "program": "dft", "energy_above_hull_meV_per_atom": 65, "band_gap_eV": 1.28, "magnetic_order": "none"}, "notes_on_the_results": {"notes": ["The gap with spin–orbit coupling is HSE06's, less the 0.03 eV that the coupling takes from the gap in r²SCAN on this structure.", "The remaining notes are on the crystal's structure and ground state.", "The crystal lies 65 meV per atom above another structure of this formula, one from the Materials Project in space group I-42d."]}, "run_times": {"this_property": ["HSE06 single point with band energies, 2 runs (4 atoms, 196 k-points): 10 s (bands at 1 k-point) and 12 s (bands at 2 k-points) on 16 vCPUs (Intel Xeon).", "r²SCAN+SOC single point with band energies (4 atoms, 108 k-points, with a search for the band edges over many further k-points): 4 s on 16 vCPUs (AMD EPYC).", "Together these used 6.9 vCPU-minutes.", "Of these, the runs added for a study of the band edges with spin–orbit coupling (methods run: r²SCAN+SOC) used 64 vCPU-seconds.", "A calculation may also rest on runs that weren't added for it."]}}